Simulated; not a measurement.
{"material": "amorphous SiO₂/largely crystalline HfO₂ with an oxide layer of 50% P and 50% Yb, at 3.6×10¹⁴ cations/cm²", "family": "thinner and thicker dipole layers between amorphous silica and largely crystalline hafnia", "design": {"dopant": "P", "codopant": "Yb", "share": 50, "cations": 4}, "added_cations_1e14_per_cm2": {"P": 1.81, "Yb": 1.81}, "method": "Learned potentials made this structure. NEP89 quenched the two films, and PET-MAD relaxed them, and then, with every mass set to 25 u, melted the middle of the stack at 5000 K, held it at 3200 K for 4.5 ps, cooled it to 1400 K in 9 ps and then to 100 K, and relaxed it. r²SCAN in VASP at 420 eV (PAW, Γ point, dipole correction) then relaxed it for up to 12 steps, towards 0.12 eV/Å. Atoms tagged 0 stayed where the potentials put them, and those tagged 2 moved as one body. A threshold shift is the vacuum step of a blank, which is the same stack with a layer of HfO₂, less this stack's. The learned potential is poor for open 4f shells, so it melted Lu in place of Yb, and only the DFT relaxation tells the two apart. There Yb is trivalent, with its 4f electrons held in the core, so their levels are left out of the gap. In trials with P alone, at eight cations a cell, no chain of bonds joined the silica to the hafnia in 3 of 16 cells. The shift of such a cell is that of two separate faces with the oxide between them, and not of a bonded gate stack. Our DFT code has no PAW file of Eu, Gd or Yb with 4f in the core, so VASP calculated these cells. The undoped ones are our DFT code's. The blank's layer has as many cations as this one. What HSE06 adds to the blank is taken from a blank with eight. No cell was tested for whether bonds still join the silica to the hafnia.", "check_against_measurements": "At this dose the method failed its check. With La, Al and Y, mean shifts from the blank were 0.165 V off, where predicting no shift gives 0.166, though the three came out in the measured order. From the stack with no layer, which wasn't the check's zero, they were 0.05 V off. The measured values were interpolated or scaled from other doses, and the other elements and quantities are unchecked at this one. No measured shift was compared for P. No measured shift was compared for Yb.", "limits": "There is no silicon channel, gate metal or fixed charge, and the layer was put at the interface by hand. The potentials have no explicit long-range electrostatics. PET-MAD's energies favour large dipoles more than r²SCAN's do, so it probably exaggerates differences between layers. The slab's free faces can set its gap. The melt's height is fixed by an assumed volume for each oxide, which the added thickness mostly repeats.", "note": "This is one small glass. Its step scatters from glass to glass by 0.6 to 1.2 V, depending on the layer, so only the mean of many is a prediction. A state's shares are of its weight inside VASP's PAW spheres, and another division would give other shares.", "zero_of_the_shifts": "The blank only adds HfO₂ to HfO₂, which should shift nothing, yet its vacuum step lies 0.21 ± 0.05 V from that of the stack with no layer, for an unknown cause. So the zero of these shifts is unsure by about that much, and those from the blank were mostly more negative than the measured ones. This layer's mean shift is negative from the blank and positive from the stack with no layer, so the calculation doesn't show which way it moves a threshold.", "threshold_shift_of_all_cells_V": {"mean": -0.205, "standard_error": 0.078, "cells": 126, "mean_from_the_stack_with_no_layer": 0.014}, "r2SCAN": {"vacuum_step_hafnia_less_silica_eV": 0.58, "slab_gap_eV": 3.435, "highest_filled_state_shares": {"Si": 0.0, "O": 0.93, "Hf": 0.06, "P": 0.0, "Yb": 0.01}, "lowest_empty_state_shares": {"Si": 0.41, "O": 0.55, "Hf": 0.03, "P": 0.0, "Yb": 0.01}, "threshold_shift_V": -1.182, "largest_force_left_eV_per_angstrom": 0.164, "dopants": {"P": {"effective_coordination_number": 3.95, "oxygen_bond_angstrom": 1.538, "share_of_its_oxygens_on_Si": 0.25, "share_of_its_oxygens_on_Hf": 0.62}, "Yb": {"effective_coordination_number": 5.31, "oxygen_bond_angstrom": 2.21, "share_of_its_oxygens_on_Si": 0.42, "share_of_its_oxygens_on_Hf": 0.75}}, "Si_O_Si_bridges": 45, "oxygens_on_one_Si": 6, "O_O_bonds": 0}, "structure_from_the_learned_potentials": {"cell_angstrom": [10.5, 10.5, 28.0], "elements": "Si Si O O O O O Si O O Si O O O Si O O O Si O O Si Si O O O O Si O O O O Si O Si O Si O Si O O O O O Si O Si Si Si O O Si Si O O O O O O Si O O O O O Si O Si Si O Si O O O O Hf O Hf Hf Hf O O O O O O Hf Hf Hf O O O Hf Hf Hf O O O O O Hf O O O O Hf Hf O O Hf O Hf O O O Hf Hf O O O Hf Hf O O Hf O Hf Hf O Hf O Hf O O O O O O O O O O O O O P O Yb P O O O O O O Yb", "tags": "000111010100000011001001000110110001111011011111100000000101101100010110222122122112112112122112112122221111222212121212121111222122111111112222111111111111", "positions_angstrom": [[7.484, 8.54, 6.214], [7.099, 0.85, 6.202], [1.597, 6.34, 5.871], [5.628, 0.395, 11.958], [5.625, 4.264, 12.198], [8.198, 10.392, 11.679], [4.735, 9.194, 8.88], [2.935, 9.026, 13.611], [6.748, 2.186, 5.336], [10.102, 1.572, 11.219], [2.865, 2.581, 6.339], [6.34, 3.605, 7.446], [8.898, 7.745, 6.26], [1.711, 3.65, 5.902], [1.023, 4.974, 6.513], [5.766, 0.5, 7.102], [3.217, 4.646, 13.125], [9.36, 6.934, 13.543], [5.43, 6.338, 5.977], [4.28, 2.982, 5.698], [7.24, 2.432, 11.153], [6.027, 9.98, 8.352], [9.657, 0.68, 8.032], [8.077, 4.864, 12.157], [5.428, 6.012, 7.592], [2.886, 7.628, 7.828], [1.308, 4.886, 8.115], [4.102, 3.771, 12.056], [0.976, 6.674, 10.535], [9.919, 5.189, 6.321], [6.692, 0.336, 9.563], [6.92, 7.116, 13.255], [6.574, 5.019, 8.229], [10.076, 2.051, 8.827], [5.82, 3.424, 5.905], [1.67, 2.629, 10.226], [6.901, 0.834, 11.074], [3.912, 2.265, 12.585], [1.352, 8.145, 11.191], [6.456, 7.503, 5.548], [3.782, 1.164, 10.234], [10.249, 4.397, 10.064], [7.07, 8.876, 7.762], [1.907, 8.01, 12.715], [6.943, 4.059, 11.294], [6.688, 4.7, 9.818], [8.056, 5.973, 13.367], [4.048, 0.842, 11.844], [9.709, 0.009, 10.882], [3.097, 2.569, 7.938], [2.08, 8.963, 5.742], [1.762, 10.338, 6.572], [2.645, 7.499, 6.224], [8.332, 1.097, 7.222], [2.472, 10.2, 8.016], [7.482, 9.965, 5.402], [10.321, 6.966, 8.272], [2.489, 8.753, 10.207], [4.007, 6.961, 5.534], [0.471, 5.736, 9.287], [3.059, 10.333, 12.588], [2.395, 1.121, 5.818], [9.457, 10.193, 9.301], [3.835, 3.784, 10.422], [0.201, 0.15, 6.902], [9.241, 6.435, 7.15], [7.943, 5.784, 7.842], [0.095, 2.767, 10.133], [3.154, 8.936, 8.75], [0.095, 9.228, 11.33], [3.127, 2.537, 9.583], [5.884, 4.93, 5.25], [5.569, 4.17, 20.734], [5.572, 7.67, 20.727], [8.097, 0.676, 20.928], [8.251, 8.872, 13.491], [8.094, 7.674, 20.925], [4.313, 0.67, 22.311], [5.236, 0.615, 18.568], [9.562, 4.172, 22.323], [2.843, 7.667, 20.918], [6.575, 7.673, 17.061], [4.291, 5.631, 18.3], [0.322, 0.683, 20.73], [7.124, 4.168, 17.048], [1.552, 6.024, 19.074], [4.314, 4.168, 22.317], [7.937, 1.997, 17.316], [2.696, 9.46, 17.26], [5.603, 2.422, 22.691], [1.374, 7.665, 17.076], [0.318, 4.17, 20.74], [9.563, 7.673, 22.312], [10.421, 7.668, 18.6], [0.056, 4.322, 18.615], [3.163, 2.416, 22.746], [1.448, 9.456, 18.976], [6.764, 2.374, 19.043], [0.354, 9.424, 22.674], [9.15, 0.473, 17.038], [1.731, 9.42, 21.207], [0.321, 7.669, 20.73], [2.847, 0.673, 20.921], [3.164, 9.418, 22.732], [1.64, 4.202, 17.309], [0.076, 0.618, 18.579], [5.723, 4.246, 18.662], [9.495, 2.548, 18.517], [8.413, 5.928, 22.745], [9.566, 0.674, 22.315], [5.574, 0.68, 20.732], [1.727, 2.42, 21.22], [3.934, 7.72, 16.892], [5.602, 9.421, 22.679], [4.311, 2.687, 18.378], [6.979, 5.922, 21.216], [2.633, 2.356, 17.286], [8.094, 4.173, 20.937], [9.558, 4.828, 16.552], [3.164, 5.923, 22.743], [5.345, 7.621, 18.583], [6.981, 9.424, 21.215], [7.272, 9.138, 15.094], [9.506, 5.943, 18.904], [7.927, 9.251, 17.252], [6.585, 0.538, 17.093], [4.312, 7.667, 22.306], [1.726, 5.917, 21.219], [8.416, 9.423, 22.743], [2.597, 6.046, 17.315], [0.353, 5.925, 22.691], [6.979, 2.424, 21.222], [4.138, 9.374, 18.788], [9.421, 7.976, 16.723], [6.666, 9.371, 19.033], [3.857, 0.629, 17.015], [6.621, 5.964, 19.187], [4.388, 8.462, 13.832], [7.735, 5.243, 14.823], [1.383, 0.704, 17.042], [8.415, 2.422, 22.75], [5.602, 5.921, 22.683], [0.355, 2.42, 22.694], [2.843, 4.169, 20.934], [9.89, 9.437, 14.176], [3.379, 4.78, 14.718], [9.352, 9.366, 18.9], [0.353, 7.84, 15.084], [8.269, 4.338, 15.966], [2.172, 9.186, 15.041], [4.725, 5.426, 15.022], [2.269, 5.766, 15.184], [8.378, 2.88, 15.49], [1.532, 2.306, 19.07], [3.259, 3.419, 15.415], [5.603, 7.447, 15.125]]}, "structure_after_r2SCAN": {"cell_angstrom": [10.5, 10.5, 28.0], "elements": "Si Si O O O O O Si O O Si O O O Si O O O Si O O Si Si O O O O Si O O O O Si O Si O Si O Si O O O O O Si O Si Si Si O O Si Si O O O O O O Si O O O O O Si O Si Si O Si O O O O Hf O Hf Hf Hf O O O O O O Hf Hf Hf O O O Hf Hf Hf O O O O O Hf O O O O Hf Hf O O Hf O Hf O O O Hf Hf O O O Hf Hf O O Hf O Hf Hf O Hf O Hf O O O O O O O O O O O O O P O Yb P O O O O O O Yb", "tags": "000111010100000011001001000110110001111011011111100000000101101100010110222122122112112112122112112122221111222212121212121111222122111111112222111111111111", "positions_angstrom": [[7.484, 8.54, 6.214], [7.099, 0.85, 6.202], [1.597, 6.34, 5.871], [5.638, 0.441, 11.92], [5.669, 4.232, 12.154], [8.205, 10.414, 11.608], [4.735, 9.194, 8.88], [2.967, 9.031, 13.418], [6.748, 2.186, 5.336], [10.16, 1.555, 11.202], [2.865, 2.581, 6.339], [6.34, 3.605, 7.446], [8.898, 7.745, 6.26], [1.711, 3.65, 5.902], [1.023, 4.974, 6.513], [5.766, 0.5, 7.102], [3.172, 4.741, 12.831], [9.411, 6.958, 13.279], [5.43, 6.338, 5.977], [4.28, 2.982, 5.698], [7.284, 2.432, 11.045], [6.027, 9.98, 8.352], [9.657, 0.68, 8.032], [8.158, 4.838, 12.001], [5.428, 6.012, 7.592], [2.886, 7.628, 7.828], [1.308, 4.886, 8.115], [4.137, 3.803, 11.921], [0.976, 6.64, 10.508], [9.919, 5.189, 6.321], [6.7, 0.338, 9.533], [6.964, 7.16, 12.893], [6.574, 5.019, 8.229], [10.076, 2.051, 8.827], [5.82, 3.424, 5.905], [1.702, 2.686, 10.21], [6.911, 0.851, 11.034], [3.898, 2.31, 12.467], [1.326, 8.117, 11.127], [6.456, 7.503, 5.548], [3.805, 1.167, 10.155], [10.236, 4.382, 10.029], [7.07, 8.876, 7.762], [1.874, 7.998, 12.637], [6.974, 4.04, 11.235], [6.668, 4.715, 9.794], [8.096, 6.031, 13.117], [4.057, 0.873, 11.771], [9.729, 0.012, 10.857], [3.097, 2.569, 7.938], [2.08, 8.963, 5.742], [1.762, 10.338, 6.572], [2.645, 7.499, 6.224], [8.332, 1.097, 7.222], [2.472, 10.2, 8.016], [7.482, 9.965, 5.402], [10.321, 6.966, 8.272], [2.486, 8.726, 10.182], [4.007, 6.961, 5.534], [0.457, 5.715, 9.28], [3.028, 10.358, 12.43], [2.395, 1.121, 5.818], [9.441, 10.191, 9.279], [3.919, 3.805, 10.287], [0.201, 0.15, 6.902], [9.241, 6.435, 7.15], [7.943, 5.784, 7.842], [0.121, 2.765, 10.13], [3.154, 8.936, 8.75], [0.083, 9.194, 11.218], [3.152, 2.549, 9.554], [5.884, 4.93, 5.25], [5.515, 4.188, 20.323], [5.518, 7.688, 20.316], [8.043, 0.694, 20.517], [8.26, 8.891, 13.253], [8.04, 7.692, 20.514], [4.259, 0.688, 21.9], [5.214, 0.653, 18.178], [9.508, 4.19, 21.912], [2.789, 7.685, 20.507], [6.581, 7.686, 16.717], [4.251, 5.657, 17.96], [0.268, 0.701, 20.319], [7.091, 4.191, 16.704], [1.497, 6.044, 18.699], [4.26, 4.186, 21.906], [7.896, 2.016, 16.922], [2.684, 9.494, 16.95], [5.549, 2.44, 22.28], [1.367, 7.688, 16.751], [0.264, 4.188, 20.329], [9.509, 7.691, 21.901], [10.383, 7.679, 18.228], [0.014, 4.331, 18.228], [3.109, 2.434, 22.335], [1.408, 9.492, 18.606], [6.717, 2.385, 18.634], [0.3, 9.442, 22.263], [9.105, 0.498, 16.656], [1.677, 9.438, 20.796], [0.266, 7.687, 20.318], [2.793, 0.691, 20.51], [3.11, 9.436, 22.321], [1.619, 4.231, 16.96], [0.033, 0.64, 18.188], [5.669, 4.264, 18.288], [9.456, 2.563, 18.106], [8.359, 5.946, 22.334], [9.512, 0.692, 21.904], [5.519, 0.698, 20.321], [1.673, 2.438, 20.809], [3.93, 7.728, 16.535], [5.548, 9.439, 22.268], [4.271, 2.724, 17.98], [6.925, 5.94, 20.805], [2.585, 2.372, 16.923], [8.04, 4.191, 20.526], [9.533, 4.781, 16.167], [3.11, 5.941, 22.332], [5.326, 7.637, 18.213], [6.927, 9.442, 20.804], [7.218, 9.165, 14.781], [9.473, 5.955, 18.478], [7.907, 9.282, 16.914], [6.554, 0.564, 16.703], [4.257, 7.685, 21.895], [1.672, 5.935, 20.808], [8.361, 9.441, 22.332], [2.569, 6.068, 16.998], [0.299, 5.943, 22.28], [6.925, 2.442, 20.811], [4.133, 9.403, 18.409], [9.397, 7.998, 16.348], [6.638, 9.404, 18.645], [3.817, 0.664, 16.664], [6.576, 5.974, 18.785], [4.414, 8.423, 13.48], [7.663, 5.363, 14.566], [1.349, 0.728, 16.668], [8.361, 2.44, 22.339], [5.548, 5.939, 22.272], [0.301, 2.438, 22.282], [2.789, 4.187, 20.523], [9.9, 9.484, 13.892], [3.292, 4.833, 14.425], [9.318, 9.384, 18.511], [0.382, 7.875, 14.785], [8.208, 4.362, 15.623], [2.223, 9.239, 14.823], [4.635, 5.455, 14.767], [2.186, 5.817, 14.865], [8.257, 2.93, 15.07], [1.483, 2.324, 18.674], [3.159, 3.454, 15.051], [5.603, 7.432, 14.834]]}, "run_times": ["melt and quench of 2 cells with the learned potential PET-MAD, 64 runs (156 atoms): 1,892 to 5,159 s each on 4 vCPUs (AMD EPYC, Intel Xeon).", "r²SCAN relaxation in VASP, 128 runs (156 atoms): 728 to 9,802 s each on 16 vCPUs (AMD EPYC, Intel Xeon).", "HSE06 single point in VASP, 4 runs (156 atoms): 1,035 to 1,265 s each on 16 vCPUs (AMD EPYC, Intel Xeon)."]}